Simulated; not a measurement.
{"formula": "Cs3Ce2AcSe6", "space_group": "C2/m", "property": "magnetic ground state among collinear orders", "method": {"name": "r²SCAN+rVV10", "program": "dft", "known_error": "On compounds of Ce, Yb and the actinides in our tests, it told rightly whether a magnet has a net moment or is an antiferromagnet in 29 of 41, and gave moments to 30 of 43 that have no magnetic order."}, "notes": ["The moments are spins alone, and a site's is that within a sphere whose radius is about 0.4 of its atom's shortest bond.", "The values with spin–orbit coupling rest on a further run, with no atom moved and the spins started along c. All the others leave it out. A small change in Ce's spin doesn't show that the coupling matters little.", "r²SCAN leaves the 4f electron of trivalent Ce at the Fermi level, which can make an insulator a metal. A partly filled 4f shell has several states in r²SCAN, and a calculation can end in one that is up to 0.1 eV per atom above the lowest.", "The moment on Ce is the spin alone, without the orbital moment, which opposes the spin and is usually larger."], "caution": "Some of these results are doubtful; see the notes after them.", "structure": {"cell": {"a": 7.744, "b": 13.411, "c": 8.717, "beta": 107.23}, "sites": [["Cs", "2a", 0, 0, 0], ["Cs", "4g", 0, 0.3352, 0], ["Ce", "4h", 0, 0.1668, 0.5], ["Ac", "2d", 0, 0.5, 0.5], ["Se", "4i", 0.221, 0, 0.6933], ["Se", "8j", 0.2365, 0.3283, 0.6942]], "relaxed_in": "r²SCAN+rVV10", "starting_structure": "a calculated one from the Alexandria database"}, "values": {"magnetic_order": "antiferromagnetic", "kind_of_order_is_decided_in_this_method": true, "net_moment_μB_per_formula_unit": 0.0, "site_moments_μB": {"Ce": [1.02, -1.02]}, "with_spin_orbit": {"sizes_of_spin_moments_μB": {"Ce": 1.01}}, "without_it_on_the_same_k_points": {"sizes_of_spin_moments_μB": {"Ce": 1.02}}, "list_of_orders": [{"order": "the ground state's order (spins opposed in all of the Ce–Ce pairs at 4.47 Å and all at 8.72 Å)", "energy_meV_per_magnetic_atom": -0.5}, {"order": "spins opposed in all of the Ce–Ce pairs at 4.47 Å and none at 8.72 Å", "energy_meV_per_magnetic_atom": -0.5}, {"order": "spins opposed in 2/3 of the Ce–Ce pairs at 4.47 Å and half at 8.72 Å", "energy_meV_per_magnetic_atom": -0.2}, {"order": "spins opposed in 2/3 of the Ce–Ce pairs at 4.47 Å and all at 8.72 Å", "energy_meV_per_magnetic_atom": -0.2}, {"order": "parallel spins", "energy_meV_per_magnetic_atom": 0}]}, "ground_state": {"method": "r²SCAN+rVV10", "program": "dft", "energy_above_hull_meV_per_atom": 3}, "notes_on_the_results": {"notes": ["By their coarse meshes of k-points, the list's energies can be several meV off.", "The lowest orders that were compared lie within 1 meV per magnetic atom of each other, so in this method the crystal would order only below about 10 K, if at all, unless other pairs of spins couple more strongly.", "Spins are opposed in all of the Ce–Ce pairs at 4.47 Å. The spins form alternating (010) layers, 2.2 to 4.5 Å apart.", "This is the lowest state found from 11 collinear starts. The list's distances and energies, per Ce, are from rougher runs with fewer k-points, on the structure relaxed from parallel spins. With the full k-points, and relaxed only where that promised a gain, this state lies 0.5 meV per Ce below parallel spins. Relaxing this order promised next to no gain, so its structure is the one to which the parallel start relaxed. The list leaves out further states, from −0.2 up.", "Beside the open 4f shell of trivalent Ce, the gap in r²SCAN+rVV10 usually opens at the 4f levels, and one of this size was typically a third of HSE06's in our tests."]}}